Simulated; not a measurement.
{"formula": "Ni2UO2(PO4)2", "space_group": "C2/m", "property": "magnetic ground state among collinear orders", "method": {"name": "r²SCAN+U (U = 2.4 eV on Ni and 1 eV on uranium)", "program": "dft", "known_error": "On oxides and halides with a U in our tests, it told rightly whether a magnet has a net moment or is an antiferromagnet in 158 of 184, missed measured ordered moments by 0.3 μB on average, and gave an order to 10 of 11 that really have none."}, "notes": ["The moments are spins alone, and a site's is that within a sphere whose radius is about 0.4 of its atom's shortest bond.", "A label such as O1 counts that element's sites, in the structure's order.", "The values with spin–orbit coupling rest on a further run, with no atom moved and the spins started along c. All the others leave it out.", "In our tests on oxides of divalent Mn or Ni, the gap in r²SCAN with a U was mostly too narrow, by up to 1.8 eV.", "With spin–orbit coupling a gap in r²SCAN+U is usually too narrow, so it needn't be nearer the real one than the gap without."], "caution": "Some of these results are doubtful; see the notes after them.", "values": {"magnetic_order": "antiferromagnetic", "kind_of_order_is_decided_in_this_method": true, "net_moment_μB_per_formula_unit": 0.0, "site_moments_μB": {"Ni": [1.72, -1.72], "U": [0.04, -0.04], "O1": [0.04, -0.04], "O2": [0.05, -0.05], "O3": [0.05, -0.05]}, "with_spin_orbit": {"sizes_of_spin_moments_μB": {"Ni": 1.72}}, "without_it_on_the_same_k_points": {"sizes_of_spin_moments_μB": {"Ni": 1.72}}, "list_of_orders": [{"order": "the ground state's order (spins opposed in none of the Ni–Ni pairs at 2.82 Å, all at 5.12 Å and none at 6.88 Å)", "energy_meV_per_magnetic_atom": -1.1}, {"order": "spins opposed in none of the Ni–Ni pairs at 2.82 Å, all at 5.12 Å and all at 6.88 Å", "energy_meV_per_magnetic_atom": -0.2}, {"order": "parallel spins", "energy_meV_per_magnetic_atom": 0}, {"order": "spins opposed in none of the Ni–Ni pairs at 2.82 Å, none at 5.12 Å and all at 6.88 Å", "energy_meV_per_magnetic_atom": 0.9}, {"order": "spins opposed in all of the Ni–Ni pairs at 2.82 Å, all at 5.12 Å and all at 6.88 Å", "energy_meV_per_magnetic_atom": 2.2}]}, "structure": {"cell": {"a": 13.77, "b": 5.634, "c": 5.116, "beta": 109.54}, "sites": [["Ni", "4e", 0.25, 0.25, 0], ["U", "2a", 0, 0, 0], ["P", "4i", 0.3672, 0, 0.6072], ["O", "4i", 0.1259, 0, 0.9283], ["O", "4i", 0.2867, 0, 0.7555], ["O", "4i", 0.3167, 0, 0.2912], ["O", "8j", 0.0646, 0.2782, 0.3078]], "relaxed_in": "r²SCAN+U (U = 2.4 eV on Ni and 1 eV on uranium)", "starting_structure": "a guess, made by putting other elements into another crystal's structure, and relaxing or resizing it with learned potentials"}, "ground_state": {"method": "r²SCAN+U", "program": "dft", "energy_above_hull_meV_per_atom": 0}, "notes_on_the_results": {"notes": ["By their coarse meshes of k-points, the list's energies can be several meV off.", "Spins are parallel out to 2.82 Å, and opposed in all of the Ni–Ni pairs at 5.12 Å and in none at 5.63 Å. The spins form alternating (001) layers, 4.8 Å apart.", "This is the lowest state found from 11 collinear starts. The list's distances and energies, per Ni, are from rougher runs with fewer k-points, on the structure relaxed from parallel spins. With the full k-points, and relaxed only where that promised a gain, this state lies 1.1 meV per Ni below parallel spins. Relaxing this order promised next to no gain, so its structure is the one to which the parallel start relaxed. The list leaves out further states, from +1.2 up."]}}